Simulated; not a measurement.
{"formula": "C10H24N2O4", "space_group": "C2/m", "property": "relaxed structure and formation energy", "method": {"name": "r²SCAN+rVV10", "program": "dft", "known_error": "On molecular and organic crystals with hydrogen in our tests, none with a Hubbard U, it put 14 formation energies 0.1 eV per atom below their measured enthalpies, and made volumes 5% too small, on average. Its competing phases and elements may have used any of our builds. Put on one zero, their energies agreed within 0.13 meV per atom in nine of ten, but about one magnetic run in fifty ended in another state."}, "notes": ["The hull is built from a list of measured and predicted phases of these elements, in the same method. Most of those were relaxed by a learned potential and then loosely by DFT, which in a few left the potential's cell as it was.", "The formation energy leaves out zero-point energy, which matters with so much hydrogen, and in our tests those of compounds rich in N–H bonds lay 0.06 to 0.19 eV per atom below their measured enthalpies.", "The cohesive energy is relative to free atoms, and not to free molecules.", "An organic compound can lie far above the hull and still keep, since its bonds change only over high barriers.", "The groups are judged by their atoms' distances, and leave out bonds to metals.", "A label such as C1 counts that element's sites, in the structure's order.", "The formation energy is relative to graphite, H₂ molecules, O₂ molecules and N₂ molecules.", "Our list of phases has no other structure of this formula, so none was compared.", "In a crystal of molecules, the gap in r²SCAN+rVV10 was typically 35 to 45% narrower than by G₀W₀ in our tests."], "caution": "Some of these results are doubtful; see the notes after them.", "values": {"formation_energy_eV_per_atom": -0.42, "energy_above_hull_meV_per_atom": 57, "cohesive_energy_eV_per_atom": 4.27, "band_gap_eV": 4.06, "gap_is_direct": false, "least_direct_gap_eV": 4.14, "density_g_per_cm3": 1.17, "volume_Å3_per_atom": 8.4, "magnetic_order": "none", "covalent_groups_of_non_metals_per_formula_unit": {"C2O4": 1, "C4H12N": 2}, "dimensions_of_bonding": 0, "is_polar": false, "nearest_neighbours_Å": {"H–N": 1.04, "C–H": 1.09, "C–O": 1.25, "C–N": 1.5}, "neighbours": {"C1": "2 O at 1.25 Å (127° apart) and 1 C at 1.56 Å", "C2": "1 N at 1.50 Å and 3 C at 1.52 Å", "C3 and C4": "3 H at 1.09 Å and 1 C at 1.52 Å", "H1": "1 N at 1.04 Å, facing 2 O at 2.03 Å (N–H···O 139°)", "H2, H3, H4, H5 and H7": "1 C at 1.09 Å", "H6": "1 N at 1.04 Å, facing 1 O at 1.75 Å (N–H···O 168°)", "O": "1 C at 1.25 Å", "N": "3 H at 1.04 Å and 1 C at 1.50 Å"}, "lowest_mixture_of_other_formulas": [{"formula": "NH3·H2O", "space_group": "Pbca", "share_of_atoms": 0.35, "formation_energy_eV_per_atom": -0.675}, {"formula": "CH4", "space_group": "I-43m", "share_of_atoms": 0.312, "formation_energy_eV_per_atom": -0.258, "structure_is_from": "the Materials Project"}, {"formula": "C", "share_of_atoms": 0.188}, {"formula": "H2O", "space_group": "R-3", "share_of_atoms": 0.15, "formation_energy_eV_per_atom": -1.067, "structure_is_from": "the Materials Project"}], "energy_above_that_mixture_meV_per_atom": 57}, "measured": ["Measured at 298 K: a = 11.264 Å, b = 7.512 Å, c = 9.324 Å and β = 111.91° (Ejsmont and Zaleski, Acta Crystallographica E, 2006; COD 2209193). The relaxed volume is 8.2% smaller. In the measured cell, the relaxed fractional coordinates put every atom but H within 0.19 Å of its measured place, and every H within 0.43 Å. A measured place of H is often rough, above all where it was found with X-rays, which hardly see H and put it too near the atom that it is bonded to.", "Measured: volume 9.15 Å³/atom (298 K, diffraction)."], "structure": {"cell": {"a": 11.184, "b": 7.644, "c": 8.585, "beta": 113.65}, "sites": [["C", "4g", 0, 0.1023, 0], ["C", "4i", 0.2612, 0, 0.725], ["C", "4i", 0.388, 0, 0.6984], ["C", "8j", 0.181, 0.1639, 0.6511], ["H", "4i", 0.2141, 0, 0.9388], ["H", "4i", 0.3665, 0, 0.5627], ["H", "8j", 0.0538, 0.3839, 0.2444], ["H", "8j", 0.0929, 0.1653, 0.6763], ["H", "8j", 0.153, 0.167, 0.5139], ["H", "8j", 0.1495, 0.3873, 0.0329], ["H", "8j", 0.2373, 0.2817, 0.707], ["O", "8j", 0.0902, 0.1758, 0.9729], ["N", "4i", 0.2972, 0, 0.9136]], "relaxed_in": "r²SCAN+rVV10", "before_relaxation": {"source": "a measured one from the Crystallography Open Database", "space_group": "C2/m", "cell": {"a": 11.264, "b": 7.512, "c": 9.324, "beta": 111.91}, "sites": [["C", "4g", 0, 0.1034, 0], ["C", "4i", 0.2568, 0, 0.7348], ["C", "4i", 0.3805, 0, 0.7049], ["C", "8j", 0.18, 0.1678, 0.6707], ["H", "4i", 0.224, 0, 0.926], ["H", "4i", 0.361, 0, 0.5958], ["H", "8j", 0.0685, 0.3995, 0.245], ["H", "8j", 0.102, 0.1647, 0.69], ["H", "8j", 0.1602, 0.1744, 0.5614], ["H", "8j", 0.1597, 0.3959, 0.0496], ["H", "8j", 0.2292, 0.2702, 0.7203], ["O", "8j", 0.0895, 0.1777, 0.9768], ["N", "4i", 0.2915, 0, 0.9061]]}}, "notes_on_the_results": {"notes": ["DFT reaches this structure both by itself and after a learned potential has taken the relaxation's first steps. No distortion of lower symmetry was looked for, except any that an order of spins or orbitals brings, so the crystal may be unstable against one.", "In a separate calculation of its elastic constants at 0 K, a strain lowered the structure's energy, so it came out mechanically unstable. These values are for it undistorted.", "Its volume ends 8% smaller and its cell's c ends 8% shorter than in the measured structure from which it began. The calculation leaves out thermal and zero-point expansion.", "The strongest bonds, judged by their lengths, form separate C₄H₁₂N and C₂O₄ groups, and the shortest contact between those is H–O at 1.75 Å. Between atoms other than H it is O–N at 2.77 Å.", "No moments survive from a start with parallel spins.", "The band gap is indirect, from a point near k = (0.02, 0.41, −0.34) to Γ. The least direct gap lies at a point near k = (0, 0.25, 0). Here k is in the reciprocal axes of the conventional cell."]}, "run_times": {"relaxation_and_ground_state": ["The learned potential PET-MAD, first guess at the structure, which DFT may not use (40 atoms): 20 s on 4 vCPUs (AMD EPYC).", "r²SCAN+rVV10 single point, 2 runs (40 atoms, 30 k-points, spin-polarised): 5 to 8 s each on 16 vCPUs (AMD EPYC).", "r²SCAN+rVV10 relaxation, 5 runs (40 atoms): from 6 s (30 k-points, 2 steps) to 16 s (30 k-points, 11 steps) on 16 vCPUs (AMD EPYC), summing to 52 s.", "r²SCAN+rVV10 single point with band energies, 2 runs (40 atoms, 30 k-points): 7 s (bands at 37 k-points) and 9 s (bands at 69 k-points) on 16 vCPUs (AMD EPYC).", "Together these used 23 vCPU-minutes."]}}